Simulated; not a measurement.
{"formula": "Sc5Se8", "space_group": "C2/m", "property": "electric field gradients and quadrupole couplings", "method": {"name": "r²SCAN+rVV10", "program": "dft", "known_error": "In our tests on 74 crystals, 83 quadrupole couplings of various elements lay typically 10% from the measured ones, and within 25% four times in five, though small ones can be far off."}, "notes": ["The gradients are for atoms at rest. Vzz is the tensor's principal value of largest size. A coupling is the size of eQVzz/h, for the isotope's tabulated quadrupole moment Q (Stone, IAEA, INDC(NDS)-0833, 2021). A site's number counts its element's sites in the structure's order."], "caution": "Some of these results are doubtful; see the notes after them.", "values": {"sites": {"Sc1": {"Vzz_1e21_V_per_m2": -1.23, "asymmetry": 0.1, "Vzz_axis": "along a", "isotope": "45Sc", "quadrupole_coupling_size_MHz": 6.55, "highest_NQR_line_MHz": 1.4}, "Sc2": {"Vzz_1e21_V_per_m2": 1.06, "asymmetry": 0.82, "Vzz_axis": "towards a neighbouring Se", "isotope": "45Sc", "quadrupole_coupling_size_MHz": 5.63, "highest_NQR_line_MHz": 1.12}, "Sc3": {"Vzz_1e21_V_per_m2": -1.13, "asymmetry": 0.26, "Vzz_axis": "towards a neighbouring Se", "isotope": "45Sc", "quadrupole_coupling_size_MHz": 5.99, "highest_NQR_line_MHz": 1.28}, "Se1": {"Vzz_1e21_V_per_m2": -3.16, "asymmetry": 0.9}, "Se2": {"Vzz_1e21_V_per_m2": -1.6, "asymmetry": 0.42}, "Se3": {"Vzz_1e21_V_per_m2": -3.76, "asymmetry": 0.62}}}, "structure": {"cell": {"a": 12.549, "b": 7.672, "c": 9.024, "beta": 132.95}, "sites": [["Sc", "2a", 0, 0, 0], ["Sc", "4h", 0, 0.2607, 0.5], ["Sc", "4i", 0.2708, 0, 0.0075], ["Se", "4i", 0.0261, 0, 0.3217], ["Se", "4i", 0.4544, 0, 0.6628], ["Se", "8j", 0.2102, 0.2401, 0.1696]], "relaxed_in": "r²SCAN+rVV10", "starting_structure": "a calculated one from the Alexandria database"}, "ground_state": {"method": "r²SCAN+rVV10", "program": "dft", "energy_above_hull_meV_per_atom": 78, "magnetic_order": "none"}, "notes_on_the_results": {"notes": ["At Se1, Se2 and Se3, a coarser mesh of k-points may change the gradient by up to a quarter, or by 0.04 × 10²¹ V/m² where it is small.", "Where the asymmetry is near 1, Vzz's sign and axis say little."]}, "run_times": {"this_property": ["r²SCAN+rVV10 single point with electric field gradients, 2 runs (13 atoms): 22 s (294 k-points) and 37 s (648 k-points) on 16 vCPUs (AMD EPYC)."]}}